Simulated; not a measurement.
{"formula": "KThBr5", "space_group": "Cmcm", "property": "effective masses", "method": {"name": "r²SCAN+rVV10 without spin–orbit coupling or phonons, as the bare bands' conductivity masses, averaged over each edge's carriers at 300 K", "program": "The DFT code and BoltzTraP2 26.3.1"}, "notes": ["A carrier's mass is the harmonic mean over directions.", "The distance to the next band is the least at one k-point, among the states within 0.1 eV of the edge.", "A density-of-states mass gives the effective density of states at 300 K, and can lie under the conductivity mass where a band isn't parabolic.", "Values are capped at 50 mₑ. A heavier mass is only rough, and the interpolation's noise can make it far too light.", "In reality an actinide's 5f bands are much changed by spin–orbit coupling and by correlation, which are left out, so the figures for any edge that is made of them are only a rough guide.", "Coordinates of k are in the reciprocal axes of the conventional cell.", "The remaining notes are on the crystal's structure and ground state.", "The gap of a halide in r²SCAN+rVV10 is typically 25 to 35% too narrow, by our tests."], "caution": "Some of these results are doubtful; see the notes after them.", "values": {"electron_mass_mₑ": 33, "electron_masses_by_direction_mₑ": {"along c": 12, "along a": "over 50", "along b": "over 50"}, "electron_density_of_states_mass_mₑ": 26, "effective_density_of_conduction_states_at_300_K_per_cm3": 3.3e+21, "conduction_bottom_at": "near k = (0, 0.67, 0.33)", "distance_to_the_next_conduction_band_eV": 0.0, "hole_mass_mₑ": 5.0, "hole_masses_by_direction_mₑ": {"along a": 4.2, "along b": 4.3, "along c": 7.6}, "hole_density_of_states_mass_mₑ": 8.1, "effective_density_of_valence_states_at_300_K_per_cm3": 5.7e+20, "valence_top_at": "near k = (0, 0, 0.19)", "distance_to_the_next_valence_band_eV": 0.0}, "structure": {"cell": {"a": 11.845, "b": 9.135, "c": 9.174}, "sites": [["K", "4a", 0, 0, 0], ["Th", "4c", 0, 0.4405, 0.25], ["Br", "4c", 0, 0.7567, 0.25], ["Br", "8e", 0.3478, 0, 0], ["Br", "8g", 0.15, 0.1976, 0.25]], "relaxed_in": "r²SCAN+rVV10", "starting_structure": "a calculated one from the Alexandria database"}, "ground_state": {"method": "r²SCAN+rVV10", "program": "dft", "energy_above_hull_meV_per_atom": 61, "magnetic_order": "none"}, "notes_on_the_results": {"notes": ["Electrons, whose edge lies at a point near k = (0, 0.67, 0.33): 11.6 mₑ along c, 220 along a and 630 along b, with a harmonic mean of 32.5. Their density-of-states mass, with all bands and valleys, is 25.6 mₑ. At the edge's own wavevector, the next band lies 0.02 eV higher. Among the states within 0.1 eV of the edge, that vertical distance falls to zero.", "HSE06 puts the conduction bottom near k = (0, 0.5, 0), so the electrons' masses may differ from these.", "With spin–orbit coupling the conduction bottom is at Γ, so the electrons' masses may differ from these.", "With spin–orbit coupling the valence top is at Γ, so the holes' masses may differ from these.", "A check of the slopes at some points suggests that the interpolation makes the electrons about 8% too heavy.", "The remaining notes are on the crystal's structure and ground state.", "The crystal's strongest bonds, judged by their lengths, formed layers before its relaxation, and now form a three-dimensional network."], "on_the_method": {"known_error": "We have no test on bands as narrow as its electrons' and holes', whose masses depend strongly on the functional, and whose real carriers often hop as small polarons."}}, "run_times": {"this_property": ["r²SCAN+rVV10 single point with band energies, 5 runs (14 atoms, 3×3×3 k-mesh): from 10 s (bands at 32 k-points) to 33 s (bands at 320 k-points) on 16 vCPUs (Intel Xeon), summing to 1.7 min.", "r²SCAN+rVV10 single point with band energies (14 atoms, 3×3×3 k-mesh, bands at 2 k-points): 12 s on 4 vCPUs (Intel Xeon).", "BoltzTraP2, band interpolation and Boltzmann transport (14 atoms, 18 bands, 430 irreducible k-points): 7 s on 4 vCPUs (AMD EPYC).", "Together these used 28 vCPU-minutes."]}}